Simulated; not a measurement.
{"material": "amorphous Zr₃₈Ta₃₇Ti₂₅ oxide", "family": "optical oxide films and glasses", "design": {"base": "Ta", "second": "Zr", "second_percent": 38, "third": "Ti", "third_percent": 25, "fourth": null, "fourth_percent": 0}, "nominal_atomic_percent": {"O": 68.6, "Ta": 11.62, "Ti": 7.85, "Zr": 11.93}, "method": "One cell of this glass, which learned potentials quenched from the melt and DFT then relaxed. One cell's values scatter about the glass's. Springs kept the hot anions from pairing. So fast a quench leaves more disorder than a real glass has, and the composition may really crystallise or unmix. VASP then calculated the cells in r²SCAN+rVV10 at one k-point, without spin. A cell counts as relaxed if no force is over 0.15 eV/Å. A learned potential proposes how the ions follow a strain or a field, and directions in which it slides are pinned. That can leave one cell's modulus a fifth too high. The moduli are Voigt's averages, an upper bound. Neighbours are counted within 1.32 times the cation's usual distance to its three nearest anions, and their means are over the cations. The mean bond length averages each kind of bond's median. The formation energy is from the elements' crystals and molecules, whose runs had their own cutoff and k-meshes, with no correction. The electrons' responses are plain r²SCAN's. The spectrum is of independent electrons on a finer mesh, with the empty bands raised by HSE06's shift. Tauc's line is fitted where α is 30,000 to 200,000 per cm, and no gap is given where it ends well below the cells' lowest transitions. The index is at 633 nm, from ε∞ in a finite field, with that spectrum's dispersion.", "check_against_measurements": {"summary": "Against measurements on dense films and bulk glasses of oxides and oxynitrides, this method's mean error, and its root-mean-square error in a change, were: density 1% low and 5% (45 cases); Young's modulus 18% low and 21% (29 cases); index 1% high and 3% (34 cases); dielectric constant κ 3% low and 37% (76 cases); Tauc gap 13% low and 23% (31 cases, and 1 with no value). Over amorphous materials of all sorts, they were 1% high and 2% for 50 bond lengths, and 1% high and 13% for 53 coordination numbers. No formation energy or thermal conductivity was compared.", "properties": {"density": {"bar": "met", "least_change_taken_as_resolved": "12%"}, "Young's modulus": {"bar": "missed, with an error in a change of 21% (23% among films), against a bar of 11% and 64% for predicting no change", "least_change_taken_as_resolved": "26%"}, "refractive index": {"bar": "missed, with an error in a change of 4.1% among films, against a bar of 3.5% and 19% for predicting no change", "least_change_taken_as_resolved": "7%"}, "dielectric constant κ": {"bar": "missed, with an error in a change of 37% (45% among films), against a bar of 15% and 90% for predicting no change", "least_change_taken_as_resolved": "57%"}, "Tauc gap": {"bar": "missed, with an error in a change of 23%, against a bar of 9% and 39% for predicting no change", "least_change_taken_as_resolved": "26%"}, "mean bond length": {"bar": "missed, with an error in a change of 2.7% among films, against a bar of 2% and 22% for predicting no change", "least_change_taken_as_resolved": "4%"}, "mean coordination number": {"bar": "missed, with an error in a change of 13% (15% among films), against a bar of 10% and 69% for predicting no change", "least_change_taken_as_resolved": "17%"}}}, "known_limit": "In the comparison with measurements, five of nine films with much La or Zr had a calculated κ of 1.6 to 1.8 times the measured one, though two of LaLuO₃ had a third too little. So a rise in κ that comes from adding either may not be real.", "atoms_in_the_cell": {"O": 70, "Ta": 12, "Ti": 8, "Zr": 12}, "density_g_per_cm3": 6.074, "youngs_modulus_gpa": 122.846, "mean_coordination": 6.094, "mean_bond_length_angstrom": 2.03, "formation_energy_ev_per_atom": -3.304, "static_dielectric_constant": 21.052, "refractive_index": 2.186, "tauc_gap_ev": 4.476, "bulk_modulus_gpa": 84.345, "shear_modulus_gpa": 48.855, "electronic_dielectric_constant": 4.576, "hse06_gap_between_levels_at_gamma_ev": 4.412, "failures": [], "structure_from_the_learned_potential": {"cubic_cell_side_angstrom": 10.988, "positions_angstrom": {"O": [[2.066, 8.559, 3.636], [1.558, 8.712, 6.197], [8.881, 3.385, 2.507], [4.138, 9.774, 5.104], [2.326, 0.295, 6.748], [4.541, 7.891, 0.078], [9.073, 9.803, 5.698], [5.207, 8.436, 2.594], [7.587, 1.161, 6.253], [3.8, 6.49, 9.008], [8.835, 5.669, 9.036], [8.069, 6.184, 3.713], [3.605, 1.708, 4.681], [6.224, 9.699, 9.407], [6.334, 2.038, 1.305], [2.925, 10.862, 2.988], [0.158, 6.383, 10.389], [0.811, 0.052, 4.336], [8.537, 2.27, 0.015], [1.644, 5.371, 8.34], [3.792, 3.608, 8.273], [5.956, 7.546, 7.545], [0.164, 1.06, 9.548], [10.647, 7.296, 4.731], [10.434, 7.465, 1.827], [7.234, 5.068, 6.721], [5.401, 6.006, 4.229], [6.195, 2.468, 4.053], [5.556, 1.315, 9.712], [3.532, 5.233, 0.391], [0.944, 4.75, 1.869], [2.19, 3.303, 10.476], [1.363, 2.569, 7.18], [8.397, 0.169, 9.16], [10.393, 3.676, 9.322], [8.053, 10.694, 1.078], [8.414, 8.286, 8.688], [5.824, 4.27, 10.466], [8.736, 7.101, 6.501], [2.707, 5.836, 3.546], [10.427, 4.816, 6.851], [3.617, 7.004, 6.186], [4.725, 4.021, 5.792], [6.383, 8.262, 5.005], [7.624, 2.555, 8.661], [6.203, 6.105, 1.739], [0.103, 7.214, 7.853], [9.977, 9.13, 10.9], [6.375, 0.049, 3.177], [6.186, 10.081, 6.675], [10.921, 4.892, 4.244], [2.333, 4.261, 5.621], [8.562, 3.41, 5.311], [2.017, 7.471, 1.346], [9.985, 1.617, 7.299], [10.936, 2.448, 4.802], [5.295, 1.807, 7.012], [4.765, 10.49, 1.181], [1.752, 8.466, 9.626], [7.422, 8.479, 0.559], [1.472, 9.986, 1.045], [3.857, 8.936, 7.948], [7.798, 8.837, 3.102], [10.326, 1.361, 1.955], [4.04, 3.079, 2.043], [1.565, 2.18, 2.136], [10.341, 9.959, 2.606], [10.923, 10.075, 7.597], [8.73, 0.784, 4.025], [6.384, 6.679, 9.705]], "Ta": [[2.291, 10.041, 5.032], [7.584, 6.482, 7.926], [2.471, 3.72, 1.251], [0.677, 0.724, 7.771], [8.226, 9.452, 10.076], [0.679, 8.033, 0.102], [3.796, 5.551, 5.025], [6.596, 2.585, 10.51], [0.852, 0.22, 2.4], [5.289, 6.017, 0.206], [5.041, 8.189, 9.207], [9.464, 2.108, 9.324]], "Ti": [[6.309, 9.759, 1.734], [9.24, 1.737, 5.483], [3.012, 4.678, 9.345], [6.574, 7.123, 3.381], [0.619, 3.796, 5.952], [5.079, 8.637, 6.202], [9.19, 8.904, 1.847], [10.666, 5.526, 8.799]], "Zr": [[7.388, 10.192, 4.901], [6.53, 3.092, 5.875], [4.712, 1.465, 3.052], [8.152, 1.51, 2.186], [10.365, 8.466, 6.387], [6.563, 0.563, 8.068], [9.159, 5.558, 5.203], [0.898, 6.745, 3.176], [3.394, 2.458, 6.507], [2.189, 7.434, 7.908], [3.326, 9.089, 1.934], [10.767, 3.296, 2.827]]}}, "structure_relaxed_by_dft": {"cubic_cell_side_angstrom": 10.924, "positions_angstrom": {"O": [[2.063, 8.407, 3.533], [1.645, 8.817, 6.14], [8.704, 3.398, 2.522], [4.078, 9.424, 4.826], [2.385, 0.339, 6.885], [4.588, 7.903, 0.08], [9.082, 9.826, 5.677], [5.215, 8.321, 2.529], [7.56, 1.104, 6.25], [3.79, 6.461, 8.985], [8.787, 5.648, 8.957], [8.11, 6.165, 3.67], [3.557, 1.231, 4.844], [6.18, 9.64, 9.322], [6.142, 2.06, 1.313], [2.823, 10.831, 2.965], [0.119, 6.474, 10.263], [0.767, 10.886, 4.323], [8.372, 2.317, 0.054], [1.662, 5.311, 8.381], [3.72, 3.525, 8.296], [5.888, 7.439, 7.444], [0.085, 1.082, 9.637], [10.628, 7.237, 4.648], [10.393, 7.434, 1.776], [7.271, 5.077, 6.579], [5.372, 5.95, 4.144], [6.146, 2.344, 4.063], [5.46, 1.285, 9.643], [3.606, 5.33, 0.583], [0.765, 4.787, 1.807], [2.317, 3.412, 10.673], [1.345, 2.549, 7.196], [8.319, 0.223, 9.111], [10.335, 3.687, 9.349], [7.865, 10.689, 0.988], [8.358, 8.284, 8.597], [5.659, 4.276, 10.341], [8.764, 7.124, 6.431], [2.703, 5.496, 3.263], [10.394, 4.773, 6.839], [3.497, 6.804, 6.038], [4.696, 3.937, 5.717], [6.446, 8.159, 4.986], [7.524, 2.595, 8.612], [6.374, 6.014, 1.709], [0.173, 7.17, 7.686], [9.919, 9.156, 10.813], [6.337, 0.012, 3.179], [6.029, 10.032, 6.551], [10.873, 4.799, 4.265], [2.322, 4.104, 5.518], [8.573, 3.32, 5.304], [2.036, 7.439, 1.219], [9.931, 1.633, 7.338], [10.889, 2.34, 4.766], [5.283, 1.823, 6.998], [4.702, 10.531, 1.312], [1.785, 8.49, 9.469], [7.428, 8.405, 0.564], [1.446, 9.97, 1.011], [3.857, 8.85, 7.779], [7.756, 8.805, 3.058], [10.195, 1.395, 1.918], [3.954, 3.121, 2.433], [1.51, 2.258, 2.215], [10.244, 9.926, 2.537], [10.87, 10.054, 7.612], [8.655, 0.77, 3.976], [6.387, 6.672, 9.617]], "Ta": [[2.423, 10.319, 5.083], [7.593, 6.508, 7.826], [2.508, 3.939, 1.537], [0.672, 0.753, 7.888], [8.162, 9.439, 10.006], [0.722, 8.117, 0.016], [3.767, 5.382, 4.851], [6.452, 2.595, 10.438], [0.798, 0.259, 2.378], [5.352, 6.049, 0.242], [4.996, 8.109, 9.105], [9.341, 2.147, 9.316]], "Ti": [[6.273, 9.708, 1.706], [9.229, 1.629, 5.459], [3.028, 4.646, 9.406], [6.6, 7.065, 3.344], [0.588, 3.714, 5.897], [5.027, 8.515, 6.074], [9.142, 8.794, 1.8], [10.622, 5.494, 8.75]], "Zr": [[7.366, 10.119, 4.875], [6.549, 3.045, 5.84], [4.641, 1.328, 3.009], [8.0, 1.55, 2.18], [10.444, 8.493, 6.254], [6.48, 0.529, 8.009], [9.12, 5.519, 5.204], [0.908, 6.727, 3.09], [3.371, 2.443, 6.553], [2.205, 7.38, 7.756], [3.282, 8.979, 1.994], [10.617, 3.304, 2.78]]}}, "run_times": ["melt and quench on the learned potential PET-MAD-S 1.6 (with VASP's single points, to correct its pressure), 6 runs (102 atoms): 5,231 to 7,904 s each on 4 vCPUs (AMD EPYC).", "r²SCAN+rVV10 relaxation in VASP, 6 runs (102 atoms): 543 to 1,970 s each on 16 vCPUs (AMD EPYC).", "r²SCAN response to a field in VASP, 4 runs (102 atoms): 1,443 to 5,593 s each on 16 vCPUs (AMD EPYC, Intel Xeon).", "r²SCAN+rVV10 force constants in VASP, 4 runs (102 atoms): 660 to 1,249 s each on 16 vCPUs (AMD EPYC, Intel Xeon).", "r²SCAN+rVV10 elastic constants in VASP, 6 runs (102 atoms): 959 to 1,527 s each on 16 vCPUs (AMD EPYC, Intel Xeon).", "HSE06 levels in VASP, 4 runs (102 atoms): 299 to 388 s each on 16 vCPUs (AMD EPYC).", "r²SCAN optical spectrum in VASP, 4 runs (102 atoms): 785 to 1,965 s each on 16 vCPUs (AMD EPYC).", "r²SCAN response to a field in VASP (again, by damped steps, as the Born charges had missed their sum rule) (102 atoms): 1,850 s on 16 vCPUs (Intel Xeon)."]}